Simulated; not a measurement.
{"formula": "ZrFe6Ge6", "space_group": "Immm", "property": "electric field gradients and quadrupole couplings", "method": {"name": "r²SCAN", "program": "dft", "known_error": "In our tests on 74 crystals, none a known magnet or with a U, 83 quadrupole couplings lay typically 10% from the measured ones, but small ones can be far off, and in four salts with nearly degenerate d orbitals Fe's Mössbauer splittings were mostly 1.6 to 3 times too large."}, "notes": ["The gradients are for atoms at rest. Vzz is the tensor's principal value of largest size. A coupling is the size of eQVzz/h, for the isotope's tabulated quadrupole moment Q (Stone, IAEA, INDC(NDS)-0833, 2021). A site's number counts its element's sites in the structure's order.", "The gradients are those of the magnetic state, whose order, uneven filling of the orbitals or slight distortion can give a site a gradient or an asymmetry that the structure's symmetry forbids. Where it makes a site's atoms differ, the largest is given. An NQR line leaves out the hyperfine field of that order, which would split it.", "The remaining notes are on the crystal's structure and ground state.", "r²SCAN puts the magnetic metals Cr, Fe and Co too low in energy beside many of their compounds, so one that has been made can seem unstable, most of all where that element is among its competing phases.", "r²SCAN can give a metal moments that are too large, or that the real one lacks, and can choose the wrong order."], "caution": "Some of these results are doubtful; see the notes after them.", "values": {"sites": {"Zr": {"Vzz_1e21_V_per_m2": -3.99, "asymmetry": 0.18, "isotope": "91Zr", "quadrupole_coupling_size_MHz": 17.0, "highest_NQR_line_MHz": 5.06}, "Fe1": {"Vzz_1e21_V_per_m2": -3.2, "asymmetry": 0.67}, "Fe2": {"Vzz_1e21_V_per_m2": -2.8, "asymmetry": 0.94}, "Ge1": {"Vzz_1e21_V_per_m2": -7.08, "asymmetry": 0.01, "Vzz_axis": "along b (along its bonds to Ge and Zr)", "isotope": "73Ge", "quadrupole_coupling_size_MHz": 33.6, "highest_NQR_line_MHz": 5.59}, "Ge2": {"Vzz_1e21_V_per_m2": -14.3, "asymmetry": 0.72, "Vzz_axis": "along b", "isotope": "73Ge", "quadrupole_coupling_size_MHz": 67.9, "highest_NQR_line_MHz": 10.8}, "Ge3": {"Vzz_1e21_V_per_m2": -11.0, "asymmetry": 0.75, "Vzz_axis": "along b", "isotope": "73Ge", "quadrupole_coupling_size_MHz": 52.3, "highest_NQR_line_MHz": 8.31}}}, "structure": {"cell": {"a": 5.084, "b": 8.09, "c": 8.792}, "sites": [["Zr", "2a", 0, 0, 0], ["Fe", "4h", 0, 0.2455, 0.5], ["Fe", "8k", 0.25, 0.25, 0.25], ["Ge", "4g", 0, 0.3419, 0], ["Ge", "4i", 0, 0, 0.3305], ["Ge", "4j", 0.5, 0, 0.1618]], "relaxed_in": "r²SCAN", "starting_structure": "a calculated one from the Alexandria database"}, "ground_state": {"method": "r²SCAN", "program": "dft", "energy_above_hull_meV_per_atom": 17, "magnetic_order": "antiferromagnetic"}, "notes_on_the_results": {"notes": ["By Löwdin's projections, Ge1's p orbital along the axis of Vzz holds 1.02 electrons, and the two across it 1.01 each on average; Ge2's p orbital along the axis of Vzz holds 1.19 electrons, and the two across it 0.91 each on average; Ge3's p orbital along the axis of Vzz holds 1.19 electrons, and the two across it 0.96 each on average. These counts move charge from anions to cations, so they compare only between sites with like neighbours, and to about 0.03 electron. In our tests such counts followed large changes of a gradient, but not always those of about 10%.", "At Zr, Fe1 and Fe2, a coarser mesh of k-points may change the gradient by up to a quarter, or by 0.04 × 10²¹ V/m² where it is small.", "Where the asymmetry is near 1, Vzz's sign and axis say little.", "The remaining notes are on the crystal's structure and ground state.", "The crystal lies 17 meV per atom above another structure of this formula, one from the Materials Project in space group P6/mmm."]}, "run_times": {"this_property": ["r²SCAN single point with electric field gradients, 2 runs (26 atoms, spin-polarised): 46 s (144 k-points) and 59 s (280 k-points) on 16 vCPUs (AMD EPYC).", "r²SCAN single point (26 atoms, 250 k-points, spin-polarised): 87 s on 16 vCPUs (AMD EPYC).", "Together these used 51 vCPU-minutes."]}}